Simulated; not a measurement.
{"formula": "KTe3O6F", "space_group": "R-3", "property": "refractive index and optical absorption", "method": {"name": "r²SCAN by independent particles, moved to HSE06's gap, without excitons, local fields, phonons or spin–orbit coupling", "program": "dft", "known_error": "In our tests on 54 crystals with direct gaps over 1.2 eV, it missed the refractive index measured below the gap by 3% on average, while Abbe numbers were about a quarter too high, and absorption near the edge was often only half the measured."}, "notes": ["If p, d or f levels of Te form a band edge, spin–orbit coupling mixes them, which can brighten a weak or forbidden transition, though not one that parity forbids, and can shrink the spread between polarisations.", "Coordinates of k are in the reciprocal axes of the conventional cell.", "The remaining notes are on the crystal's structure and ground state.", "The gap in r²SCAN is typically 20 to 30% too narrow, by our tests."], "structure": {"cell": {"a": 9.461, "c": 14.125}, "sites": [["K", "6c", 0, 0, 0.1541], ["Te", "18f", 0.018, 0.2649, 0.6291], ["O", "18f", 0.0343, 0.4749, 0.6213], ["O", "18f", 0.0363, 0.5705, 0.9204], ["F", "6c", 0, 0, 0.3431]], "relaxed_in": "r²SCAN", "starting_structure": "a measured one from the Crystallography Open Database"}, "values": {"refractive_index_at_long_wavelengths": 1.97, "electronic_permittivity": 3.87, "refractive_index_at_589_nm": 2.02, "refractive_index_at_589_nm_by_polarisation": {"across c": 2.09, "along c": 1.9}, "birefringence_at_long_wavelengths": 0.167, "birefringence_at_589_nm": 0.189, "abbe_number": 24, "onset_of_direct_absorption_at_1_per_μm_eV": 4.6, "onset_above_band_gap_eV": 0.13, "onset_of_direct_absorption_at_10_per_μm_eV": 4.93, "direct_absorption_at_589_nm_per_μm": 0, "efficiency_of_an_ideal_solar_cell_0.5_μm_thick_by_direct_absorption_percent": 0.0}, "ground_state": {"method": "r²SCAN", "program": "dft", "energy_above_hull_meV_per_atom": 0, "magnetic_order": "none"}, "notes_on_the_results": {"notes": ["Every transition is moved up by 0.79 eV, which makes the least direct gap 4.49 eV, as in HSE06. That is also its band gap, to within 0.02 eV.", "The transition across r²SCAN's least direct gap, at the zone-boundary point k = (0, 0, 1.5), is forbidden or nearly so: its Kane energy 2|p|²/m is under 0.01 eV. The first transition at that point whose mean Kane energy is 1 eV or more lies 0.51 eV higher.", "Some polarisation reaches 1 per μm at 4.57 eV, and at 4.65 eV all of them do, a spread of 0.08 eV. By axis, it is first reached at 4.65 eV across c and 4.57 eV along c.", "Up to 11 eV, the mean ε₂, smoothed, has a peak of 4.8 at 6.3 eV.", "The onsets share the error of HSE06's gap. In our tests on crystals other than halides to which it gave 4 to 6 eV, HSE06 missed 14 measured band gaps by 0.4 eV on average, nearly always too narrow, and 28 edges of absorption by as much, either way."]}, "run_times": {"this_property": ["HSE06 single point with band energies (22 atoms, 3×3×3 k-mesh, bands at 5 k-points): 38 s on 16 vCPUs (AMD EPYC).", "r²SCAN single point with independent-particle optics, 2 runs (22 atoms, 50 k-points): 18 s (1 k-point for the optics, 41 empty bands) and 15 min (74 empty bands) on 4 vCPUs (AMD EPYC).", "Together these used 71 vCPU-minutes."]}}